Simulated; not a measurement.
{"formula": "LaHfTaO6", "space_group": "P-31c", "property": "elastic stiffness", "method": {"name": "r²SCAN, from the stresses under strains of about 1% with the atoms relaxed, at 0 K", "program": "dft", "known_error": "In our tests of r²SCAN on semiconductors and insulators without moments, the bulk modulus was typically 6% from the measured one (167 crystals), and the shear modulus 4%, mostly too high (57)."}, "notes": ["The constants are the independent ones, in Voigt's notation, with x along a and y in the plane of a and b.", "The first three moduli are a polycrystal's, as Hill's means of Reuss's and Voigt's bounds, and they give the sound speeds and the Debye temperature. The hydrostatic bulk modulus is a single crystal's, in the limit of zero pressure. The minimum conductivity is Cahill's estimate of what vibrations alone would carry in the same solid fully disordered, at high temperature, and isn't the crystal's.", "An elastically stable crystal can still have unstable vibrations.", "The values leave out spin–orbit coupling.", "The remaining notes are on the crystal's structure and ground state.", "In a wide-gap oxide of Ti, V, Nb, Ta, Mo or W, the gap in r²SCAN is typically 0 to 15% below the measured edge of absorption, by our tests."], "structure": {"cell": {"a": 5.393, "c": 10.236}, "sites": [["La", "2b", 0, 0, 0], ["Hf", "2c", "1/3", "2/3", 0.25], ["Ta", "2d", "2/3", "1/3", 0.25], ["O", "12i", 0.0122, 0.3745, 0.6424]], "relaxed_in": "r²SCAN", "starting_structure": "a calculated one from the Alexandria database"}, "values": {"bulk_modulus_GPa": 144, "shear_modulus_GPa": 58.3, "young_modulus_GPa": 154, "poisson_ratio": 0.32, "elastically_stable": true, "elastic_constants_GPa": {"C11": 283, "C12": 142, "C13": 95.5, "C33": 153, "C44": 55.9, "C15": 21.1}, "density_g_per_cm3": 7.65, "hydrostatic_bulk_modulus_GPa": 134, "bulk_modulus_bounds_GPa": [134, 154], "shear_modulus_bounds_GPa": [54.3, 62.2], "universal_anisotropy_index": 0.87, "bulk_over_shear_modulus": 2.47, "young_moduli_along_x_y_z_GPa": [178, 178, 110], "linear_compressibilities_along_x_y_z_per_TPa": [1.23, 1.23, 5.02], "longitudinal_sound_speed_km_per_s": 5.38, "transverse_sound_speed_km_per_s": 2.76, "mean_sound_speed_km_per_s": 3.09, "debye_temperature_K": 379, "minimum_lattice_thermal_conductivity_W_per_m_K": 1.0}, "ground_state": {"method": "r²SCAN", "program": "dft", "energy_above_hull_meV_per_atom": 49, "magnetic_order": "none"}, "run_times": {"this_property": ["r²SCAN relaxation in a fixed cell for the elastic constants, 5 runs (18 atoms, 75 k-points): from 7 s (2 steps) to 19 s (6 steps) on 16 vCPUs (AMD EPYC), summing to 76 s."]}}